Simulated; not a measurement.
{"series": "AlN with n Ca on cation sites and n O on anion sites, in a cell of 48 formula units, stress-free", "what_changes": "the number n", "about": "These values are gathered from the members' own records, and the series may have further members that aren't given here. A pair of members is compared in the methods that have both. The methods disagree on it if two put it in opposite orders, each by more than any stated margin, and it's otherwise too close to tell if one is within that margin. Signs are counted likewise. A percentage is null where the mean size is within the margin. Agreement between methods doesn't show that they're right.", "quantities": [{"quantity": "the rock salt phase's energy over the wurtzite phase's, in meV per formula unit", "methods_and_checks": ["DFT, from structures that the learned potential PET-MAD proposed. Each semilocal functional has its own relaxations, and any other method is a single point on those of r²SCAN+rVV10. Rock salt's cations are always quasi-random. The nearest checks against measurements follow, for r²SCAN+rVV10. The dopant's share past which rock salt is lower than wurtzite, against where it first appears in films: 33% off on 4 values (mark 25%). This missed our marks. It's 49% against 35 to 40% in AlScN, 37% against 58% in ZnMgO, and 19% against 30% in AlCrN."], "members": [{"member": "n = 0 (Al48N48)", "r²SCAN+rVV10": 300.9, "r²SCAN": 342.2, "PBEsol": 208.7, "LDA": 194.0, "HSE06": 290.4, "RPA@r²SCAN": 313.4}, {"member": "n = 1 (Al47CaN47O)", "r²SCAN+rVV10": 310.7, "r²SCAN": 352.2, "PBEsol": 217.8, "LDA": 203.0, "HSE06": 302.9}, {"member": "n = 2 (Al46Ca2N46O2)", "r²SCAN+rVV10": 317.2, "r²SCAN": 358.6, "PBEsol": 223.8, "LDA": 208.9, "HSE06": 312.0}, {"member": "n = 4 (Al44Ca4N44O4)", "r²SCAN+rVV10": 310.6, "r²SCAN": 351.7, "PBEsol": 220.0, "LDA": 204.2, "HSE06": 310.9}], "agreement": {"margin": 2.0, "all methods": {"on_each_member's_sign": {"agree": 4, "disagree": 0}, "on_each_pair's_order": {"agree": 4, "disagree": 0, "too_close_to_tell": 2}}, "r²SCAN against r²SCAN+rVV10": {"on_each_member's_sign": {"agree": 4, "disagree": 0}, "on_each_pair's_order": {"agree": 5, "disagree": 0, "too_close_to_tell": 1}, "mean_difference": 41.3, "mean_absolute_difference_as_percent_of_the_mean_size": 13.3, "mean_absolute_difference_in_changes_between_members_as_percent_of_their_mean_size": 2.7}, "PBEsol against r²SCAN+rVV10": {"on_each_member's_sign": {"agree": 4, "disagree": 0}, "on_each_pair's_order": {"agree": 5, "disagree": 0, "too_close_to_tell": 1}, "mean_difference": -92.3, "mean_absolute_difference_as_percent_of_the_mean_size": 29.8, "mean_absolute_difference_in_changes_between_members_as_percent_of_their_mean_size": 18.6}, "LDA against r²SCAN+rVV10": {"on_each_member's_sign": {"agree": 4, "disagree": 0}, "on_each_pair's_order": {"agree": 5, "disagree": 0, "too_close_to_tell": 1}, "mean_difference": -107.0, "mean_absolute_difference_as_percent_of_the_mean_size": 34.6, "mean_absolute_difference_in_changes_between_members_as_percent_of_their_mean_size": 13.3}, "HSE06 against r²SCAN+rVV10": {"on_each_member's_sign": {"agree": 4, "disagree": 0}, "on_each_pair's_order": {"agree": 4, "disagree": 0, "too_close_to_tell": 2}, "mean_difference": -5.8, "mean_absolute_difference_as_percent_of_the_mean_size": 1.9, "mean_absolute_difference_in_changes_between_members_as_percent_of_their_mean_size": 71.4}}}, {"quantity": "the wurtzite phase's gap, in eV", "methods_and_checks": ["DFT, from structures that the learned potential PET-MAD proposed. Each semilocal functional has its own relaxations, and any other method is a single point on those of r²SCAN+rVV10. The gap counts a defect's level. The nearest checks against measurements follow. The HSE06 gap, against AlScN, AlBN, AlYN and ZnMgO films: 12% off on 13 values (mark 10%); the changes are 39% off; 7 of 8 go the right way. This missed our marks."], "members": [{"member": "n = 0 (Al48N48)", "r²SCAN+rVV10": 4.89, "r²SCAN": 4.9, "PBEsol": 4.11, "LDA": 4.42, "HSE06": 5.63, "G₀W₀@r²SCAN": 6.42}, {"member": "n = 1 (Al47CaN47O)", "r²SCAN+rVV10": 4.45, "r²SCAN": 4.47, "PBEsol": 3.73, "LDA": 4.01, "HSE06": 5.25}, {"member": "n = 2 (Al46Ca2N46O2)", "r²SCAN+rVV10": 4.32, "r²SCAN": 4.34, "PBEsol": 3.62, "LDA": 3.89, "HSE06": 5.11}, {"member": "n = 4 (Al44Ca4N44O4)", "r²SCAN+rVV10": 3.83, "r²SCAN": 3.85, "PBEsol": 3.17, "LDA": 3.42, "HSE06": 4.63}], "agreement": {"margin": 0.03, "all methods": {"on_each_member's_sign": {"agree": 4, "disagree": 0}, "on_each_pair's_order": {"agree": 6, "disagree": 0}}, "r²SCAN against r²SCAN+rVV10": {"on_each_member's_sign": {"agree": 4, "disagree": 0}, "on_each_pair's_order": {"agree": 6, "disagree": 0}, "mean_difference": 0.0175, "mean_absolute_difference_as_percent_of_the_mean_size": 0.4, "mean_absolute_difference_in_changes_between_members_as_percent_of_their_mean_size": 0.9}, "PBEsol against r²SCAN+rVV10": {"on_each_member's_sign": {"agree": 4, "disagree": 0}, "on_each_pair's_order": {"agree": 6, "disagree": 0}, "mean_difference": -0.715, "mean_absolute_difference_as_percent_of_the_mean_size": 16.4, "mean_absolute_difference_in_changes_between_members_as_percent_of_their_mean_size": 11.5}, "LDA against r²SCAN+rVV10": {"on_each_member's_sign": {"agree": 4, "disagree": 0}, "on_each_pair's_order": {"agree": 6, "disagree": 0}, "mean_difference": -0.438, "mean_absolute_difference_as_percent_of_the_mean_size": 10.0, "mean_absolute_difference_in_changes_between_members_as_percent_of_their_mean_size": 5.7}, "HSE06 against r²SCAN+rVV10": {"on_each_member's_sign": {"agree": 4, "disagree": 0}, "on_each_pair's_order": {"agree": 6, "disagree": 0}, "mean_difference": 0.782, "mean_absolute_difference_as_percent_of_the_mean_size": 17.9, "mean_absolute_difference_in_changes_between_members_as_percent_of_their_mean_size": 5.7}}}, {"quantity": "the barrier to uniform reversal by the layered hexagonal structure, in meV per formula unit", "methods_and_checks": ["DFT, from structures that the learned potential PET-MAD proposed. Each semilocal functional has its own relaxations, and any other method is a single point on those of r²SCAN+rVV10. A barrier is its top over the starting state, so it leaves out the larger climb from any lower structure on the way. Barriers have no measured values. The nearest checks against measurements follow, for r²SCAN+rVV10. The steepest slope of a uniform reversal's energy against its polarisation, in stress-free cells, against alloy films' coercive fields: 4.0 times as large on 9 values (mark 50%). This missed our marks. In clamped AlScN it's 6 times. Films switch by nuclei and moving walls. That slope's relative changes, against those of coercive fields: the changes are 39% off; 12 of 14 go the right way. This met our marks."], "members": [{"member": "n = 0 (Al48N48)", "r²SCAN+rVV10": 226.2, "r²SCAN": 234.8, "PBEsol": 194.5, "LDA": 194.1, "HSE06": 223.6, "RPA@r²SCAN": 243.0}, {"member": "n = 1 (Al47CaN47O)", "r²SCAN+rVV10": 218.7, "r²SCAN": 227.6, "PBEsol": 186.1, "LDA": 184.8, "HSE06": 216.5}, {"member": "n = 2 (Al46Ca2N46O2)", "r²SCAN+rVV10": 214.5, "r²SCAN": 223.5, "PBEsol": 180.4, "LDA": 178.4, "HSE06": 212.5}, {"member": "n = 4 (Al44Ca4N44O4)", "note": "No value, as the reversed state had 1 of its 24 columns turn back."}], "agreement": {"margin": 2.0, "all methods": {"on_each_member's_sign": {"agree": 3, "disagree": 0}, "on_each_pair's_order": {"agree": 3, "disagree": 0}}, "r²SCAN against r²SCAN+rVV10": {"on_each_member's_sign": {"agree": 3, "disagree": 0}, "on_each_pair's_order": {"agree": 3, "disagree": 0}, "mean_difference": 8.83, "mean_absolute_difference_as_percent_of_the_mean_size": 4.0, "mean_absolute_difference_in_changes_between_members_as_percent_of_their_mean_size": 3.4}, "PBEsol against r²SCAN+rVV10": {"on_each_member's_sign": {"agree": 3, "disagree": 0}, "on_each_pair's_order": {"agree": 3, "disagree": 0}, "mean_difference": -32.8, "mean_absolute_difference_as_percent_of_the_mean_size": 14.9, "mean_absolute_difference_in_changes_between_members_as_percent_of_their_mean_size": 20.5}, "LDA against r²SCAN+rVV10": {"on_each_member's_sign": {"agree": 3, "disagree": 0}, "on_each_pair's_order": {"agree": 3, "disagree": 0}, "mean_difference": -34.0, "mean_absolute_difference_as_percent_of_the_mean_size": 15.5, "mean_absolute_difference_in_changes_between_members_as_percent_of_their_mean_size": 34.2}, "HSE06 against r²SCAN+rVV10": {"on_each_member's_sign": {"agree": 3, "disagree": 0}, "on_each_pair's_order": {"agree": 3, "disagree": 0}, "mean_difference": -2.27, "mean_absolute_difference_as_percent_of_the_mean_size": 1.0, "mean_absolute_difference_in_changes_between_members_as_percent_of_their_mean_size": 5.1}}}, {"quantity": "the barrier on the lowest free path found, in meV per formula unit", "methods_and_checks": ["DFT, from structures that the learned potential PET-MAD proposed. Each semilocal functional has its own relaxations, and any other method is a single point on those of r²SCAN+rVV10. A barrier is its top over the starting state, so it leaves out the larger climb from any lower structure on the way. On a free path the rows of atoms needn't reverse in step, so its barrier depends on the cell's size. The main method is r²SCAN+rVV10. The other methods have only the saddle that is highest in the main one. Barriers have no measured values. The nearest checks against measurements follow, for r²SCAN+rVV10. The steepest slope of a uniform reversal's energy against its polarisation, in stress-free cells, against alloy films' coercive fields: 4.0 times as large on 9 values (mark 50%). This missed our marks. In clamped AlScN it's 6 times. Films switch by nuclei and moving walls. That slope's relative changes, against those of coercive fields: the changes are 39% off; 12 of 14 go the right way. This met our marks."], "members": [{"member": "n = 0 (Al48N48)", "r²SCAN+rVV10": 95.0, "r²SCAN": 91.4, "PBEsol": 92.5, "LDA": 96.0, "HSE06": 92.0}, {"member": "n = 1 (Al47CaN47O)", "r²SCAN+rVV10": 86.2, "r²SCAN": 82.8, "PBEsol": 84.0, "LDA": 87.1, "HSE06": 83.3}, {"member": "n = 2 (Al46Ca2N46O2)", "r²SCAN+rVV10": 83.1, "r²SCAN": 79.4, "PBEsol": 81.3, "LDA": 84.8, "HSE06": 79.8}, {"member": "n = 4 (Al44Ca4N44O4)", "note": "No value, for a reason that its own record gives."}], "agreement": {"margin": 2.0, "all methods": {"on_each_member's_sign": {"agree": 3, "disagree": 0}, "on_each_pair's_order": {"agree": 3, "disagree": 0}}, "r²SCAN against r²SCAN+rVV10": {"on_each_member's_sign": {"agree": 3, "disagree": 0}, "on_each_pair's_order": {"agree": 3, "disagree": 0}, "mean_difference": -3.57, "mean_absolute_difference_as_percent_of_the_mean_size": 4.0, "mean_absolute_difference_in_changes_between_members_as_percent_of_their_mean_size": 2.5}, "PBEsol against r²SCAN+rVV10": {"on_each_member's_sign": {"agree": 3, "disagree": 0}, "on_each_pair's_order": {"agree": 3, "disagree": 0}, "mean_difference": -2.17, "mean_absolute_difference_as_percent_of_the_mean_size": 2.5, "mean_absolute_difference_in_changes_between_members_as_percent_of_their_mean_size": 5.9}, "LDA against r²SCAN+rVV10": {"on_each_member's_sign": {"agree": 3, "disagree": 0}, "on_each_pair's_order": {"agree": 3, "disagree": 0}, "mean_difference": 1.2, "mean_absolute_difference_as_percent_of_the_mean_size": 1.4, "mean_absolute_difference_in_changes_between_members_as_percent_of_their_mean_size": 6.7}, "HSE06 against r²SCAN+rVV10": {"on_each_member's_sign": {"agree": 3, "disagree": 0}, "on_each_pair's_order": {"agree": 3, "disagree": 0}, "mean_difference": -3.07, "mean_absolute_difference_as_percent_of_the_mean_size": 3.5, "mean_absolute_difference_in_changes_between_members_as_percent_of_their_mean_size": 3.4}}}, {"quantity": "the polarisation that reverses by the layered hexagonal structure, in μC/cm²", "methods_and_checks": ["DFT, from structures that the learned potential PET-MAD proposed. Each semilocal functional has its own relaxations, and any other method is a single point on those of r²SCAN+rVV10. The nearest checks against measurements follow, for r²SCAN+rVV10. The polarisation, against the remanent one of AlScN, AlBN, AlYN, AlGdN, GaScN and ZnMgO films: 7% off on 15 values (mark 10%); the changes are 37% off; 6 of 6 go the right way. This met our marks."], "members": [{"member": "n = 0 (Al48N48)", "r²SCAN+rVV10": 135.0, "r²SCAN": 134.7, "PBEsol": 133.8, "LDA": 136.0}, {"member": "n = 1 (Al47CaN47O)", "r²SCAN+rVV10": 132.0, "r²SCAN": 131.8, "PBEsol": 130.9, "LDA": 133.0}, {"member": "n = 2 (Al46Ca2N46O2)", "r²SCAN+rVV10": 129.2, "r²SCAN": 129.1, "PBEsol": 128.1, "LDA": 130.1}, {"member": "n = 4 (Al44Ca4N44O4)", "note": "No value, as the reversed state had 1 of its 24 columns turn back."}], "agreement": {"margin": 0.3, "all methods": {"on_each_member's_sign": {"agree": 3, "disagree": 0}, "on_each_pair's_order": {"agree": 3, "disagree": 0}}, "r²SCAN against r²SCAN+rVV10": {"on_each_member's_sign": {"agree": 3, "disagree": 0}, "on_each_pair's_order": {"agree": 3, "disagree": 0}, "mean_difference": -0.2, "mean_absolute_difference_as_percent_of_the_mean_size": 0.2, "mean_absolute_difference_in_changes_between_members_as_percent_of_their_mean_size": 3.4}, "PBEsol against r²SCAN+rVV10": {"on_each_member's_sign": {"agree": 3, "disagree": 0}, "on_each_pair's_order": {"agree": 3, "disagree": 0}, "mean_difference": -1.13, "mean_absolute_difference_as_percent_of_the_mean_size": 0.9, "mean_absolute_difference_in_changes_between_members_as_percent_of_their_mean_size": 1.7}, "LDA against r²SCAN+rVV10": {"on_each_member's_sign": {"agree": 3, "disagree": 0}, "on_each_pair's_order": {"agree": 3, "disagree": 0}, "mean_difference": 0.967, "mean_absolute_difference_as_percent_of_the_mean_size": 0.7, "mean_absolute_difference_in_changes_between_members_as_percent_of_their_mean_size": 1.7}}}]}